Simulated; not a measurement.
{"formula": "ZnInGaO4", "crystal": "ordered InGaZnO4", "space_group": "R3m", "property": "how much a point defect lowers the lattice thermal conductivity", "of": {"defect": "N on O's site", "site": "3a (0, 0, 0.0973)", "charge": -1, "unpaired_electrons": 0, "guest's_distance_from_that_site_in_r²SCAN_Å": 0.14, "masses_amu": {"N": 14.0, "O": 16.0}, "1e20_per_cm3_as_percent_of_the_atoms": 0.12}, "series": ["Defects on O's site in ordered InGaZnO4, at a charge of −1, as scatterers of heat", "N on O's site in ordered InGaZnO4, at each charge, as a scatterer of heat", "N on O's site in different crystals, at a charge of −1, as a scatterer of heat"], "method": {"programs": "VASP 6.6.1 for the forces, phono3py 4.13 for three-phonon scattering and the Boltzmann equation, FourPhonon 1.3 for four-phonon scattering, and our own scripts for the sum over the three lowest branches, isotope scattering (by Tamura's formula), relaxations, force constants and T-matrix", "steps": ["The defect's spin and starting structure were taken from a separate search of ours in VASP, among several structures. By that search's energies in r²SCAN, set against HSE06's band edges, this is its stable charge for Fermi levels from 2.38 to 3.03 eV above the valence-band top, in a gap of 3.03 eV.", "It was relaxed in r²SCAN in supercells of 63 and 175 sites, and from r²SCAN's structure in HSE06 and in PBEsol in 63, each at that method's own lattice constants, in a uniform background charge. Its distances and stretching constants are given for the large supercell in r²SCAN, and for the small one in the other two.", "In each of those, force constants were calculated for the guest and its first neighbours, and for any far-moved or spin-bearing atoms and their neighbours, by moves of ±0.02 Å, with symmetry used for equivalent atoms. In r²SCAN's small supercell that was done for the nearest 18 atoms, out to about the second neighbours, and every method takes the outer ones' part from there. HSE06 and PBEsol take the change from the small supercell to the large one from r²SCAN. Further out, to about 9 Å, the change in the force constants comes from the defect's strain and the pure crystal's third-order constants.", "Each phonon's rate of scattering is the T-matrix's, which holds to all orders for one defect in an endless crystal (after Mingo and others, 2010). It's averaged over the defect's orientations, multiplied by the concentration, and added to the phonon's other rates. A rate that is given for a frequency is a weighted mean over the phonons within about 12% of it, each scaled to it as the fourth power (or within about 20% and as the square, for the pure crystal's). So near a sharp resonance it can be far from the rate at that very frequency. Mass and bonds interfere, so their separate parts don't add up to the whole. A resonance here is a frequency at which one scattering channel's phase shift rises through an odd multiple of π/2, where that channel scatters as strongly as it can. It may be sharp or very broad, and is counted only if the shift goes on by at least 0.1π before it falls back. The shifts are found with the crystal's spectrum smoothed over about 0.2% of its highest frequency, so a resonance that needs a sharper feature of that spectrum, such as a flat band's edge, isn't counted. In 200 tests on coarser grids of frequencies and wavevectors, 96% gave the same result within 3%. In the others the lowest resonance moved by up to 60%, or was found on only one grid.", "The pure crystal was relaxed in each method, at 0 K and with no thermal expansion. HSE06's was relaxed in r²SCAN with the hybrid's change in the forces and stress added, as found in a supercell of 63 atoms.", "Its harmonic force constants come from moving each atom by ±0.02 Å, in r²SCAN in a supercell of 224 atoms. HSE06's and PBEsol's are those, plus the method's own difference from r²SCAN in 63 atoms. Each supercell has one k-point, away from Γ, and a cutoff of 420 eV. The dipoles' long-range part has VASP's Born charges in PBEsol, and the electronic permittivity in r²SCAN from our DFT code. It's multiplied by 1.07 in HSE06 and 0.89 in PBEsol, as fitted to their distant force constants.", "Its third- and fourth-order constants were fitted to the forces in small, randomly shaken supercells, in r²SCAN and in PBEsol. HSE06 has no fit of its own. It takes r²SCAN's, with the third order multiplied by 0.97, the ratio of the two methods' cubic forces in one shaken supercell.", "The conductivity is the lattice's alone, with three-phonon, four-phonon and natural isotope scattering, and is a mean over directions unless one is named. Relaxation times were summed over a mesh of 4,761 wavevectors, except in the three lowest branches, which our own script summed over 6,000 distinct ones that crowd towards Γ. There the three- and four-phonon rates are interpolated, with the three-phonon ones near Γ calculated on meshes two and four times as fine. For longer waves than were calculated, both are taken to fall as the square of the frequency. What the full solution of the Boltzmann equation adds to the relaxation times' result was taken from a mesh of 729 wavevectors, and the tunnelling between branches was added."], "known_error": "This method missed our pass mark against measurements at 300 K. For 11 impurities that give few free carriers, r²SCAN's added thermal resistivity is typically off by a factor of 1.6, either way, where the mark was 1.5. The worst three are off by 2.5 to 3, and the conductivity itself typically by 22%. Of 21 pairs of their samples that differ clearly, 15 are in the right order. A twelfth impurity gave no result. No oxide is in that check. It's much worse for dopants that give free carriers. For five in Si, 3C-SiC and GaN, the measured added resistivity is typically four times r²SCAN's, and can be far more, probably because the carriers' own scattering is left out. So these values aren't those of a crystal with that many free carriers. The change in the force constants is cut off beyond the nearest atoms, in every method alike. Against r²SCAN's own forces for a frozen sound wave, on ten dopants, that put the bonds' part of the scattering off by about 10% in the middle of the acoustic band, and by a typical factor of 1.5 (2.7 at worst) at the lowest frequencies tested, either way. Against published calculations of 12 defects, r²SCAN's added resistivity is within 40% for nine. For three shallow dopants it's about two to four times smaller than theirs, which we haven't explained."}, "results": {"r²SCAN": {"mean_conductivity_at_300_K_without_free_carriers_W_per_m_K": {"pure": 24.6, "1e17 per cm³": 24.6, "1e18 per cm³": 24.6, "1e19 per cm³": 24.5, "1e20 per cm³": 23.8, "1e21 per cm³": 19.5}, "defects_per_cm3_that_lower_it_by": {"a tenth": 3.4e+20, "half": "over 1e21"}, "with_1e20_defects_per_cm3": {"fall_at_300_K_percent": 3.6, "added_thermal_resistivity_at_300_K_m_K_per_kW": 1.5, "conductivity_at_300_K_with_part_of_the_scattering_W_per_m_K": {"the change of mass alone": 24.6, "the change of the bonds alone": 23.7}, "other_conductivities_W_per_m_K": {"across c, at 300 K": {"pure": 27.8, "with_defects": 26.8}, "along c, at 300 K": {"pure": 18.2, "with_defects": 17.6}, "at 200 K": {"pure": 43.5, "with_defects": 40.9}, "at 400 K": {"pure": 17.2, "with_defects": 16.8}, "at 600 K": {"pure": 10.6, "with_defects": 10.5}, "with boundaries that limit free paths to 20 nm, at 300 K": {"pure": 5.76, "with_defects": 5.58}, "with boundaries that limit free paths to 100 nm, at 300 K": {"pure": 10.4, "with_defects": 9.95}, "with boundaries that limit free paths to 1000 nm, at 300 K": {"pure": 17.0, "with_defects": 16.2}}, "below_which_half_of_the_heat_is_carried_by_relaxation_times_at_300_K": {"frequency_THz": {"pure": 1.7}, "free_path_nm": {"pure": 180}}, "mean_scattering_rates_of_phonons_at_300_K_per_ns": {"0.5 THz": {"by_the_defects": 0.0049, "by_their_mass_alone": 4.7e-06, "by_their_bonds_alone": 0.0049, "in_the_pure_crystal": 1.8}, "1 THz": {"by_the_defects": 0.076, "by_their_mass_alone": 7.4e-05, "by_their_bonds_alone": 0.076, "in_the_pure_crystal": 8.0}, "1.5 THz": {"by_the_defects": 0.41, "by_their_mass_alone": 0.0004, "by_their_bonds_alone": 0.41, "in_the_pure_crystal": 21}, "2 THz": {"by_the_defects": 1.8, "by_their_mass_alone": 0.0009, "by_their_bonds_alone": 1.8, "in_the_pure_crystal": 37}, "3 THz": {"by_the_defects": 16, "by_their_mass_alone": 0.0049, "by_their_bonds_alone": 16, "in_the_pure_crystal": 130}, "4 THz": {"by_the_defects": 13, "by_their_mass_alone": 0.011, "by_their_bonds_alone": 14, "in_the_pure_crystal": 170}}}, "lowest_resonance": {"frequency_THz": 2.4}, "the_guest's_neighbours": [{"to": "3 Ga", "distance_Å": 1.88, "stretching_constant_eV_per_Å2": 12.8}, {"to": "1 Zn", "distance_Å": 2.25, "stretching_constant_eV_per_Å2": 0.4}], "O's_neighbours_in_the_pure_crystal": [{"to": "3 Ga", "distance_Å": 1.92, "stretching_constant_eV_per_Å2": 7.7}, {"to": "1 Zn", "distance_Å": 2.52, "stretching_constant_eV_per_Å2": -0.7}], "principal_stiffnesses_against_moving_that_atom_alone_eV_per_Å2": {"N": [6.9, 27.1, 27.1], "O in the pure crystal": [6.8, 18.9, 18.9]}}, "HSE06": {"mean_conductivity_at_300_K_without_free_carriers_W_per_m_K": {"pure": 25.5, "1e17 per cm³": 25.5, "1e18 per cm³": 25.5, "1e19 per cm³": 25.4, "1e20 per cm³": 24.5, "1e21 per cm³": 19.9}, "defects_per_cm3_that_lower_it_by": {"a tenth": 3.1e+20, "half": "over 1e21"}, "with_1e20_defects_per_cm3": {"fall_at_300_K_percent": 3.9, "added_thermal_resistivity_at_300_K_m_K_per_kW": 1.6, "conductivity_at_300_K_with_part_of_the_scattering_W_per_m_K": {"the change of mass alone": 25.5, "the change of the bonds alone": 24.5}, "other_conductivities_W_per_m_K": {"across c, at 300 K": {"pure": 28.7, "with_defects": 27.6}, "along c, at 300 K": {"pure": 19.1, "with_defects": 18.3}, "at 200 K": {"pure": 44.8, "with_defects": 41.9}, "at 400 K": {"pure": 17.8, "with_defects": 17.3}, "at 600 K": {"pure": 11.0, "with_defects": 10.8}, "with boundaries that limit free paths to 20 nm, at 300 K": {"pure": 5.88, "with_defects": 5.67}, "with boundaries that limit free paths to 100 nm, at 300 K": {"pure": 10.7, "with_defects": 10.2}, "with boundaries that limit free paths to 1000 nm, at 300 K": {"pure": 17.4, "with_defects": 16.6}}, "below_which_half_of_the_heat_is_carried_by_relaxation_times_at_300_K": {"frequency_THz": {"pure": 1.7}, "free_path_nm": {"pure": 180}}, "mean_scattering_rates_of_phonons_at_300_K_per_ns": {"0.5 THz": {"by_the_defects": 0.0056, "by_their_mass_alone": 4.4e-06, "by_their_bonds_alone": 0.0056, "in_the_pure_crystal": 1.7}, "1 THz": {"by_the_defects": 0.086, "by_their_mass_alone": 6.8e-05, "by_their_bonds_alone": 0.087, "in_the_pure_crystal": 8.2}, "1.5 THz": {"by_the_defects": 0.45, "by_their_mass_alone": 0.00037, "by_their_bonds_alone": 0.45, "in_the_pure_crystal": 20}, "2 THz": {"by_the_defects": 2.0, "by_their_mass_alone": 0.00083, "by_their_bonds_alone": 2.0, "in_the_pure_crystal": 35}, "3 THz": {"by_the_defects": 18, "by_their_mass_alone": 0.0045, "by_their_bonds_alone": 18, "in_the_pure_crystal": 120}, "4 THz": {"by_the_defects": 16, "by_their_mass_alone": 0.009, "by_their_bonds_alone": 17, "in_the_pure_crystal": 170}}}, "lowest_resonance": {"frequency_THz": 2.5}, "the_guest's_neighbours": [{"to": "3 Ga", "distance_Å": 1.87, "stretching_constant_eV_per_Å2": 12.6}, {"to": "1 Zn", "stretching_constant_eV_per_Å2": -0.2}], "O's_neighbours_in_the_pure_crystal": [{"to": "3 Ga", "distance_Å": 1.91, "stretching_constant_eV_per_Å2": 7.0}, {"to": "1 Zn", "distance_Å": 2.54, "stretching_constant_eV_per_Å2": -0.8}], "principal_stiffnesses_against_moving_that_atom_alone_eV_per_Å2": {"N": [7.2, 27.5, 27.5], "O in the pure crystal": [7.2, 18.5, 18.5]}}, "PBEsol": {"mean_conductivity_at_300_K_without_free_carriers_W_per_m_K": {"pure": 23.3, "1e17 per cm³": 23.3, "1e18 per cm³": 23.3, "1e19 per cm³": 23.2, "1e20 per cm³": 22.5, "1e21 per cm³": 18.4}, "defects_per_cm3_that_lower_it_by": {"a tenth": 3.4e+20, "half": "over 1e21"}, "with_1e20_defects_per_cm3": {"fall_at_300_K_percent": 3.6, "added_thermal_resistivity_at_300_K_m_K_per_kW": 1.6, "conductivity_at_300_K_with_part_of_the_scattering_W_per_m_K": {"the change of mass alone": 23.3, "the change of the bonds alone": 22.5}, "other_conductivities_W_per_m_K": {"across c, at 300 K": {"pure": 26.2, "with_defects": 25.3}, "along c, at 300 K": {"pure": 17.5, "with_defects": 16.9}, "at 200 K": {"pure": 41.0, "with_defects": 38.5}, "at 400 K": {"pure": 16.3, "with_defects": 15.9}, "at 600 K": {"pure": 10.2, "with_defects": 10.0}, "with boundaries that limit free paths to 20 nm, at 300 K": {"pure": 5.48, "with_defects": 5.29}, "with boundaries that limit free paths to 100 nm, at 300 K": {"pure": 9.81, "with_defects": 9.4}, "with boundaries that limit free paths to 1000 nm, at 300 K": {"pure": 16.0, "with_defects": 15.3}}, "below_which_half_of_the_heat_is_carried_by_relaxation_times_at_300_K": {"frequency_THz": {"pure": 1.6}, "free_path_nm": {"pure": 190}}, "mean_scattering_rates_of_phonons_at_300_K_per_ns": {"0.5 THz": {"by_the_defects": 0.0055, "by_their_mass_alone": 5.2e-06, "by_their_bonds_alone": 0.0055, "in_the_pure_crystal": 1.9}, "1 THz": {"by_the_defects": 0.084, "by_their_mass_alone": 8e-05, "by_their_bonds_alone": 0.084, "in_the_pure_crystal": 8.4}, "1.5 THz": {"by_the_defects": 0.46, "by_their_mass_alone": 0.00043, "by_their_bonds_alone": 0.46, "in_the_pure_crystal": 22}, "2 THz": {"by_the_defects": 2.4, "by_their_mass_alone": 0.00093, "by_their_bonds_alone": 2.4, "in_the_pure_crystal": 40}, "3 THz": {"by_the_defects": 10, "by_their_mass_alone": 0.0036, "by_their_bonds_alone": 10, "in_the_pure_crystal": 120}, "4 THz": {"by_the_defects": 17, "by_their_mass_alone": 0.014, "by_their_bonds_alone": 18, "in_the_pure_crystal": 190}}}, "lowest_resonance": {"frequency_THz": 2.4}, "the_guest's_neighbours": [{"to": "3 Ga", "distance_Å": 1.88, "stretching_constant_eV_per_Å2": 12.0}, {"to": "1 Zn", "stretching_constant_eV_per_Å2": 0.4}], "O's_neighbours_in_the_pure_crystal": [{"to": "3 Ga", "distance_Å": 1.91, "stretching_constant_eV_per_Å2": 6.9}, {"to": "1 Zn", "distance_Å": 2.52, "stretching_constant_eV_per_Å2": -0.7}], "principal_stiffnesses_against_moving_that_atom_alone_eV_per_Å2": {"N": [6.6, 25.4, 25.5], "O in the pure crystal": [6.0, 17.5, 17.5]}}}, "structure": {"host": {"cell_in_Å": {"r²SCAN": {"a": 3.317, "c": 25.809}, "HSE06": {"a": 3.313, "c": 25.837}, "PBEsol": {"a": 3.317, "c": 25.791}}, "sites_in_r²SCAN": [["Zn", "3a", 0.0, 0.0, -0.0004], ["In", "3a", 0.0, 0.0, 0.2153], ["Ga", "3a", 0.0, 0.0, 0.4313], ["O", "3a", 0.0, 0.0, 0.0973], ["O", "3a", 0.0, 0.0, 0.3548], ["O", "3a", 0.0, 0.0, 0.507], ["O", "3a", 0.0, 0.0, 0.9232]], "starting_structure": "a calculated one from the Materials Project"}, "the_guest's_place_in_r²SCAN_as_fractions_of_the_cell": [0.0, 0.0, 0.092], "nearby_atoms_in_r²SCAN_in_Å_from_the_guest_with_x_along_a_and_y_in_the_plane_of_a_and_b": [["N", 0.0, 0.0, 0.0], ["Ga", -1.62, -0.94, 0.12], ["Ga", 0.0, 1.87, 0.12], ["Ga", 1.62, -0.94, 0.12], ["Zn", 0.0, 0.0, -2.25], ["O", -1.74, -1.0, -1.9], ["O", 0.0, 2.01, -1.9], ["O", 1.74, -1.0, -1.9], ["O", -1.69, -0.97, 2.12], ["O", 0.0, 1.95, 2.12], ["O", 1.69, -0.97, 2.12], ["In", 0.0, 0.0, 3.11], ["O", 1.66, -2.87, 0.13], ["O", 1.66, 2.88, 0.13], ["O", -1.66, 2.88, 0.13], ["O", 3.32, 0.0, 0.13], ["O", -3.32, 0.0, 0.13], ["O", -1.66, -2.87, 0.13]]}, "notes": {"on all the methods": ["These values are for this defect alone, spread at random, with no clusters or precipitates. The higher concentrations may be far more than the crystal can dissolve.", "A charged defect comes with free carriers or with other defects that balance its charge, and their own scattering is left out, as is any heat that carriers conduct. For a shallow dopant, the free carriers can scatter more than the dopant does.", "The charge's pull on the ions is included only within the supercell. In 16 tests in r²SCAN, carrying it on to 11 Å by Coulomb's law typically raised the added resistivity by about 10% (from −4 to +21%), so it's probably a little low here, unless other charges screen that pull. The rates at the lowest frequencies typically rose by half, and at most nearly threefold, while some others fell. In 56 more tests it moved the lowest resonance by over 10% in about a tenth, and at most by a factor of two.", "In r²SCAN the defect has less symmetry in the small supercell than in the large one. So where HSE06 and PBEsol split neighbours or stiffnesses that are alike in r²SCAN, that's probably their small supercell's doing.", "Spin–orbit coupling is left out.", "In r²SCAN, the added resistivity at 1e20 per cm³ changes by 0.16% without the finest mesh of wavevectors, by relaxation times, and by 1.3% if the second neighbours' own force constants come from the strain alone.", "The real material's atoms are disordered, which scatters phonons strongly. This ordered model conducts much better, so a defect lowers its conductivity by a larger share.", "The pure crystal's own force constants and scattering rates were calculated once beforehand, in 1,491 core-hours, which the runs below leave out.", "VASP prints its BRMIX warning once in a charged cell's first, rough run, since that starts from neutral atoms' density. That one is harmless."]}, "run_times": ["r²SCAN relaxation in VASP (63 atoms): 936 s on 16 vCPUs (AMD EPYC).", "r²SCAN force constants in VASP, 3 runs (63 atoms): 1,758 to 3,516 s each on 16 vCPUs (AMD EPYC).", "the change in the force constants, and the supercell's stability, 4 runs: 1 to 2 s each on 4 vCPUs (AMD EPYC, Intel Xeon).", "r²SCAN relaxation in VASP (175 atoms): 1,805 s on 32 vCPUs (AMD EPYC).", "r²SCAN force constants in VASP, 3 runs (175 atoms): 1,763 to 4,001 s each on 32 vCPUs (AMD EPYC, Intel Xeon).", "the T-matrix, and the Boltzmann equation in phono3py, 3 runs: 179 to 260 s each on 16 vCPUs (AMD EPYC).", "the scattering's phase shifts, for any resonances, 3 runs: 87 to 108 s each on 16 vCPUs (AMD EPYC).", "HSE06 relaxation in VASP (63 atoms): 933 s on 16 vCPUs (AMD EPYC).", "HSE06 force constants in VASP, 4 runs (63 atoms): 1,937 to 2,295 s each on 16 vCPUs (AMD EPYC).", "PBEsol relaxation in VASP (63 atoms): 209 s on 16 vCPUs (AMD EPYC).", "PBEsol force constants in VASP (63 atoms): 1,239 s on 16 vCPUs (AMD EPYC)."]}